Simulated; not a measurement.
{"formula": "Mn2Se3S", "space_group": "Pm", "property": "orbital make-up of the electronic states", "method": {"name": "r²SCAN+rVV10, with Löwdin's projections of the states", "program": "our DFT code", "known_error": "In our tests on 61 crystals, our DFT code and VASP agreed within 0.05 eV on a centre and 1 point on a share nine times in ten, but another choice of orbitals often changes a share by 10 to 60% of itself, and typically moves a centre by 0.1 eV, or by 0.3 for an early metal's d and 0.7 for a metal's p."}, "notes": ["Our DFT code projects the states on free atoms' orbitals, made orthogonal by Löwdin's method, and our own script averages over energy, so counts and shares are approximate.", "A shell's centre is the mean energy of the middle 80% of its filled states, over all its element's atoms, and its marks are the means around their 10% and 90% points. Its count includes its share of the bonds, so a formally empty shell has one too.", "Energies are from the Fermi level, and states are counted down to −12 eV, or −17 for Se 4p and S 3p. A shell may have gaps between its marks, so its centre is a mean and needn't be a level. Weight in a distant band can pull a mark far out, and the centre too.", "Densities of states are of both spins, and are converged to about 5%, except beside narrow peaks and in dips. Those at the Fermi level are averaged over about 0.1 eV, so beside a steep edge they take in its tail.", "The rest of the states lies in shells that aren't named, such as most elements' outer s, or in no orbital, as between the atoms. Most metals' empty p shells aren't projected on, so their neighbours' counts and shares take in part of that weight.", "These states are calculated without spin–orbit coupling, which would split Se 4p.", "The remaining notes are on the crystal's structure and ground state.", "Without a U, r²SCAN+rVV10 can turn an insulating sulfide or selenide with moments into a metal, as r²SCAN did GaV₄S₈ in our tests, though most such metals had no gap in HSE06 either.", "r²SCAN+rVV10 can give a metal moments that are too large, or that the real one lacks, and can choose the wrong order.", "r²SCAN's large moments on Mn made several metals' volumes over 5% too large in our tests."], "structure": {"cell": {"a": 6.096, "b": 3.516, "c": 5.659, "beta": 89.89}, "sites": [["Mn", "1a", 0, 0, 0], ["Mn", "1b", 0.4875, 0.5, 0.0035], ["Se", "1a", 0.3278, 0, 0.2588], ["Se", "1a", 0.6595, 0, 0.7569], ["Se", "1b", 0.8257, 0.5, 0.2458], ["S", "1b", 0.1624, 0.5, 0.7825]], "relaxed_in": "r²SCAN+rVV10", "starting_structure": "a calculated one from the Open Quantum Materials Database"}, "values": {"filled_shells": {"Mn 3d": {"electrons_per_atom": 5.3, "centre_eV": -3.7, "lower_mark_eV": -5.1, "upper_mark_eV": -2.2}, "Se 4p": {"electrons_per_atom": 4.5, "centre_eV": -3.25, "lower_mark_eV": -5.4, "upper_mark_eV": -1.1}, "S 3p": {"electrons_per_atom": 4.6, "centre_eV": -3.51, "lower_mark_eV": -5.5, "upper_mark_eV": -1.3}}, "states_at_the_fermi_level_per_eV_per_atom": 0.23, "mean_states_per_eV_per_atom_in_ranges_from_the_fermi_level": {"−1.5 to 0 eV": 0.34, "−0.3 to 0 eV": 0.21, "0 to 0.3 eV": 0.24, "0 to 1.5 eV": 0.74}, "shares_at_the_fermi_level_percent": {"Se 4p": 54, "Mn 3d": 25, "S 3p": 16, "the rest": 4}, "states_at_the_fermi_level_per_eV_per_atom_of_its_element": {"Mn 3d": 0.18, "Se 4p": 0.26, "S 3p": 0.23}}, "ground_state": {"method": "r²SCAN+rVV10", "program": "our DFT code", "energy_above_hull_meV_per_atom": 4, "magnetic_order": "ferromagnetic"}, "notes_on_the_results": {"notes": ["Within 1.5 eV of the Fermi level the density of states, per eV and atom and averaged over about 0.1 eV, is highest (1.56) at the upper end of that range. Within 1.5 eV of the Fermi level it is lowest (0.21) at −0.10 eV."]}, "run_times": {"this_property": ["Our DFT code, r²SCAN+rVV10 single point with density of states (6 atoms, 420 k-points, 2,508-point k-mesh for the density of states, spin-polarised): 92 s on 16 vCPUs (AMD EPYC)."]}}